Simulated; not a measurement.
{"formula": "KMgCo2Cl8", "space_group": "P-1", "property": "orbital make-up of the electronic states", "method": {"name": "r²SCAN+U+rVV10 (U = 2.3 eV on Co), with Löwdin's projections of the states", "program": "our DFT code", "known_error": "In our tests on eleven compounds of Cr to Ni, VASP's U, which acts on other orbitals than our DFT code's, gave the d states 1 to 9 points more of the valence edge, in one made the lowest empty state another band's, and moved the d states' centre up by up to 0.4 eV and the anion's p down by up to 0.6 in the five where those were compared, while another choice of orbitals often changes a share by 10 to 60% of itself."}, "notes": ["Our DFT code projects the states on free atoms' orbitals, made orthogonal by Löwdin's method, and our own script averages over energy, so counts and shares are approximate.", "A shell's centre is the mean energy of the middle 80% of its filled states, over all its element's atoms, and its marks are the means around their 10% and 90% points. Its count includes its share of the bonds, so a formally empty shell has one too.", "Energies are from the valence-band top, and states are counted down to −12 eV, or −17 for K 3p and Cl 3p. A shell may have gaps between its marks, so its centre is a mean and needn't be a level. Weight in a distant band can pull a mark far out, and the centre too.", "The U lowers the filled states of the shell that it acts on and raises the empty ones, so these figures depend on its size.", "The shares of the highest filled and the lowest empty state are means over any states that are degenerate with them. Those within 0.3 eV can differ, since a flatter band nearby can outweigh that state.", "The rest of the states lies in shells that aren't named, such as most elements' outer s, or in no orbital, as between the atoms. Most metals' empty p shells aren't projected on, so their neighbours' counts and shares take in part of that weight.", "The remaining notes are on the crystal's structure and ground state.", "In our tests on five chlorides and bromides, the gap in r²SCAN with a U was up to 1.5 eV too narrow.", "r²SCAN+U+rVV10 can choose the wrong magnetic order, or give one to a crystal that really has none."], "caution": "The crystal's structure or ground state is in some doubt; see the notes after the results.", "values": {"filled_shells": {"K 3p": {"electrons_per_atom": 6.0, "centre_eV": -12.09, "lower_mark_eV": -12.1, "upper_mark_eV": -12.0}, "Co 3d": {"electrons_per_atom": 7.1, "centre_eV": -3.49, "lower_mark_eV": -5.2, "upper_mark_eV": -0.6}, "Cl 3p": {"electrons_per_atom": 5.6, "centre_eV": -1.94, "lower_mark_eV": -3.8, "upper_mark_eV": -0.6}}, "shares_within_0.3_eV_of_the_valence_band_top_percent": {"Cl 3p": 63, "Co 3d": 36, "the rest": 1}, "shares_within_0.3_eV_of_the_conduction_band_bottom_percent": {"Cl 3p": 60, "Co 3d": 39, "the rest": 1}, "shares_of_the_highest_filled_state_percent": {"Cl 3p": 61, "Co 3d": 38, "the rest": 1}, "shares_of_the_lowest_empty_state_percent": {"Cl 3p": 55, "Co 3d": 44, "the rest": 1}}, "structure": {"cell": {"a": 6.132, "b": 6.229, "c": 9.269, "alpha": 72.05, "beta": 73.11, "gamma": 60.58}, "sites": [["K", "1a", 0, 0, 0], ["Mg", "1h", 0.5, 0.5, 0.5], ["Co", "2i", 0.247, 0.2388, 0.2608], ["Cl", "2i", 0.1284, 0.7749, 0.6703], ["Cl", "2i", 0.2161, 0.5737, 0.3256], ["Cl", "2i", 0.3436, 0.2962, 0.0073], ["Cl", "2i", 0.4332, 0.1291, 0.6586]], "relaxed_in": "r²SCAN+U+rVV10 (U = 2.3 eV on Co)", "starting_structure": "a calculated one from the Alexandria database"}, "ground_state": {"method": "r²SCAN+U+rVV10", "program": "our DFT code", "energy_above_hull_meV_per_atom": 101, "magnetic_order": "antiferromagnetic", "kind_of_order_is_decided_in_this_method": false}, "notes_on_the_results": {"notes": ["The highest energy at which K 3p holds most of the states is −12.02 eV, and the next band begins 6.70 eV above that.", "The remaining notes are on the crystal's structure and ground state.", "The crystal's relaxation began in space group R-3 with 12 atoms in the primitive cell, and didn't keep that symmetry.", "The magnetic order is undecided, since the lowest states are too close to rank with confidence.", "The electrons with a U may settle in several states, and this is the lowest that a search found in this cell."]}, "run_times": {"this_property": ["Our DFT code, r²SCAN+U+rVV10 single point with density of states (24 atoms, 60 k-points, 420-point k-mesh for the density of states, spin-polarised): 4.2 min on 16 vCPUs (Intel Xeon)."]}}